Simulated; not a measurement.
{"formula": "BaZn3Sn4O12", "space_group": "Im-3", "property": "point defect", "of": {"defect": "Li on Zn's site"}, "method": {"name": "r²SCAN supercell at one k-point, searched from several starting structures in PBEsol, corrected for its size, and set against HSE06's band edges", "program": "VASP 6.6.1, with our DFT code for the band edges and the permittivity, and pydefect 0.10.1 for the correction", "known_error": "Twenty-four acceptors' levels were 0.26 eV from measured ones on average, and mostly too deep, and localised holes were up to 0.8 eV too deep; formation energies were 0.5 eV off for Schottky and Frenkel pairs, nearly all in halides, and a like calculation of neutral oxygen vacancies was 0.8 eV off."}, "notes": ["Charges from +1 to −1 were calculated, in a supercell of 80 atoms whose images lie 11.0 Å apart. There, at one mean-value k-point, away from Γ, VASP relaxed eight defect structures with PBEsol, and then, with r²SCAN, the best at each charge that the defect held. A relaxation stops, often at its first step in the second functional, once it is predicted to gain under 4 meV more in the first or 8 meV in the second, and that gain is counted. One that runs out of steps may have up to 50 meV left. The size correction (after Kumagai and Oba) uses a static permittivity of 22.", "This Li has no valence electron left to give once the defect's charge is −1, so at +1 the further holes are on the host's atoms. Only the nearest neighbours are listed, so longer bonds may be left out. HSE06 often makes so wide a gap too narrow, by a few tenths of an eV or, in the widest, by over 2 eV, so levels may lie further from one edge or both than is given, and one just inside the true gap may be missed. The edges' error also passes into the formation energies of charged states, and of those with a shallow or localised carrier.", "The remaining notes are on the crystal's structure and ground state.", "The gap of an oxide of Zn, Cd, In or tetravalent Sn in r²SCAN is often half the real one."], "caution": "Some of these results are doubtful; see the notes after them.", "structure": {"cell": {"a": 7.794}, "sites": [["Ba", "2a", 0, 0, 0], ["Zn", "6b", 0, 0.5, 0.5], ["Sn", "8c", 0.25, 0.25, 0.25], ["O", "24g", 0, 0.1814, 0.3104]], "relaxed_in": "r²SCAN", "starting_structure": "a calculated one from the Alexandria database"}, "values": {"host_band_gap_eV": 2.95, "stable_charges": [1, 0, -1], "transition_levels": [{"charges": "+1/0", "above_valence_band_eV": null, "below_conduction_band_eV": null}, {"charges": "0/-1", "above_valence_band_eV": null, "below_conduction_band_eV": null}], "formation_energy_with_fermi_level_at_valence_band_top_eV": {"+1": 1.26, "0": null, "-1": 2.66}, "formation_energy_with_fermi_level_in_mid_gap_eV": 1.19, "growth_for_these_energies": {"favours_the_defect": "most", "chemical_potentials_from_elements_at_0_K_eV": {"Li": -2.93, "Zn": -2.17}, "in_equilibrium_with": ["the phases into which the crystal would decompose, in its place", "O₂ gas at 1000 K and 1 bar", "solid SnO₂ from the Materials Project", "solid ZnO from the Materials Project", "solid Li₂ZnSn₃O₈ from the Materials Project"]}, "unpaired_electrons": {"+1": 0, "0": 1, "-1": 0}}, "ground_state": {"method": "r²SCAN", "program": "our DFT code", "energy_above_hull_meV_per_atom": 79, "magnetic_order": "none"}, "notes_on_the_results": {"notes": ["Aligned by the mean electrostatic potential, HSE06's valence-band top lies 0.91 eV below r²SCAN's, and its conduction-band bottom 0.16 eV above r²SCAN's, whose gap is 1.89 eV with the supercell's settings. These values leave out spin–orbit coupling, which hardly changes the ground state's gap. Unless it is said below, a deep level stays put while those edges move, so its depth changes by that edge's shift.", "At a charge of −1, it has 4 O at 2.06 to 2.10 Å, where Zn had 4 O at 2.04 Å. At a charge of +1, it has 4 O at 1.89 to 2.00 Å, where Zn had 4 O at 2.04 Å, and lies 0.3 Å off the site, and two O have formed a bond of 1.56 Å. At a charge of 0 the defect has the localised hole. It is shared by two O, which close from 2.87 to 2.54 Å and hold 41% and 39% of its orbital.", "These energies put the crystal 79 meV per atom above its competing phases of other formulas, so it is taken as level with them, which narrows the chemical potentials' range or fixes them.", "The following capture's numbers are only for information, and aren't settled, since the energy of one of its two charges isn't. At a charge of 0 the defect can capture an electron from the conduction-band bottom, which frees 2.25 eV. The atoms then move, by 2.5 amu^½ Å in mass-weighted distance, and give 0.98 eV to phonons, so the emission peaks at 1.28 eV. Of that relaxation, 0.33 eV is the correction for the cell's size, mostly for the ions' polarisation beyond it. The motion and its forces are only those within the cell. By the forces that set off that motion, the phonons' mean energy is 52 meV, and so the Huang–Rhys factor is 19. That makes the band 0.53 eV wide at half its height in the cold, and 0.61 eV at 300 K. The two states' parabolas cross 0.42 eV up, which is the classical barrier to capture without light. Any error in HSE06's gap passes into these energies.", "A hole traps itself beside it by 0.70 eV, and in the perfect crystal by 0.60 eV, so the defect hardly binds it, and the energy and levels at a charge of 0 aren't counted.", "These numbers aren't settled, and are only for information. With the Fermi level at the valence-band top, the formation energy came out at 1.96 eV at a charge of 0. A localised carrier's energy is from an orbital of the distorted cell without it, and moves with its band edge from r²SCAN to HSE06. Counted from the valence-band top, the runs put the level (+1/0) at 0.70 eV and the level (0/−1) at 0.70 eV.", "O₂ is taken as no richer than at 1000 K and 1 bar, and all else is at 0 K. With the Fermi level less than 0.29 eV below the conduction-band bottom its energy is below zero, so it would form until it had pushed the Fermi level back. No growth is in equilibrium with so unstable a crystal. Its own atoms' chemical potentials are on average 0.08 eV higher than those that are used, and one element's may be many times that, which would shift the formation energies, but not the levels."]}, "run_times": {"this_property": ["Our DFT code, r²SCAN single point (20 atoms, 32 k-points): 7 s on 4 vCPUs (Intel Xeon).", "Our DFT code, HSE06 single point with band energies (20 atoms, 32 k-points, bands at 1 k-point): 53 s on 16 vCPUs (Intel Xeon).", "Our DFT code, r²SCAN single point with band energies (20 atoms, 5×5×5 k-mesh, bands at 4 k-points): 11 s on 4 vCPUs (Intel Xeon).", "Our DFT code, r²SCAN DFPT Γ-point phonons, permittivity and Born charges with their ground state (20 atoms, 4×4×4 k-mesh, further k-points of its own for the field's response): 71 s on 16 vCPUs (Intel Xeon).", "Our DFT code, r²SCAN DFPT Γ-point phonons with their ground state (20 atoms, 256 k-points): 1.7 min on 16 vCPUs (Intel Xeon).", "pydefect, finite-size charge corrections, 11 runs: 1 to 3 s each on 4 vCPUs (AMD EPYC), summing to 27 s.", "Its runs, timed or not, include those on the perfect crystal, and any on an element, but not those behind its hull of competing phases."]}}